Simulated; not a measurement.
{"material": "amorphous Sn₆₆In₃₄ oxide", "family": "amorphous oxide semiconductors", "design": {"base": "Sn", "second": "In", "second_percent": 34, "third": null, "third_percent": 0, "fourth": null, "fourth_percent": 0}, "nominal_atomic_percent": {"In": 12.01, "O": 64.66, "Sn": 23.32}, "method": "The learned potential PET-MAD-S 1.6 cooled 6 melts of about 100 atoms (starting temperature 3400 to 3900 K) at 75 to 250 K/ps, with its pressure corrected to DFT's, to 45% of their starting temperature, and then to 300 K in a few ps. r²SCAN+rVV10 then relaxed each glass's atoms and volume at 0 K. Springs kept the hot anions from pairing. So fast a quench leaves more disorder than a real glass has, and the composition may really crystallise or unmix. VASP then calculated the cells in r²SCAN+rVV10 at one k-point, without spin. A cell counts as relaxed if no force is over 0.15 eV/Å. A learned potential proposes how the ions follow a strain or a field, and directions in which it slides are pinned. That can leave one cell's modulus a fifth too high. The moduli are Voigt's averages, an upper bound. Neighbours are counted within 1.32 times the cation's usual distance to its three nearest anions, and their means are over the cations. The mean bond length averages each kind of bond's median. The formation energy is from the elements' crystals and molecules, whose runs had their own cutoff and k-meshes, with no correction. The electrons' responses are plain r²SCAN's. ε∞ is from our DFT code, by perturbation theory on a 3×3×3 mesh, with the cells as VASP had relaxed them. The ions' part of κ is VASP's, with Born charges from a finite field at one k-point. The spectrum is VASP's, of independent electrons on a 3×3×3 mesh, with the empty bands raised by HSE06's shift. Tauc's line is fitted where α is 30,000 to 200,000 per cm, and no gap is given where it ends well below the cells' lowest transitions. The index is at 633 nm, from our DFT code's ε∞, with that spectrum's dispersion.", "check_against_measurements": {"summary": "Against measurements on dense films and bulk glasses of oxides and oxynitrides, this method's mean error, and its root-mean-square error in a change, were: density 1% low and 5% (45 cases); Young's modulus 18% low and 21% (29 cases); index 1% high and 3% (34 cases); dielectric constant κ 3% low and 37% (76 cases); Tauc gap 13% low and 23% (31 cases, and 1 with no value). Over amorphous materials of all sorts, they were 1% high and 2% for 50 bond lengths, and 1% high and 13% for 53 coordination numbers. No formation energy or thermal conductivity was compared. Those cases had ε∞ from VASP's finite field at one k-point, so the index and κ with our DFT code's ε∞ haven't been compared with measurements.", "properties": {"density": {"bar": "met", "least_change_taken_as_resolved": "12%"}, "Young's modulus": {"bar": "missed, with an error in a change of 21% (23% among films), against a bar of 11% and 64% for predicting no change", "least_change_taken_as_resolved": "26%"}, "refractive index": {"bar": "missed, with an error in a change of 4.1% among films, against a bar of 3.5% and 19% for predicting no change", "least_change_taken_as_resolved": "7%"}, "dielectric constant κ": {"bar": "missed, with an error in a change of 37% (45% among films), against a bar of 15% and 90% for predicting no change", "least_change_taken_as_resolved": "57%"}, "mean bond length": {"bar": "missed, with an error in a change of 2.7% among films, against a bar of 2% and 22% for predicting no change", "least_change_taken_as_resolved": "4%"}, "mean coordination number": {"bar": "missed, with an error in a change of 13% (15% among films), against a bar of 10% and 69% for predicting no change", "least_change_taken_as_resolved": "17%"}}}, "density_g_per_cm3": {"mean": 6.65, "standard_error": 0.053, "cells": 6}, "youngs_modulus_gpa": {"mean": 116.547, "standard_error": 3.909, "cells": 6}, "refractive_index": {"mean": 2.155, "standard_error": 0.008, "cells": 4}, "static_dielectric_constant": {"mean": 15.867, "standard_error": 0.506, "cells": 4}, "mean_coordination": {"mean": 5.806, "standard_error": 0.05, "cells": 6}, "mean_bond_length_angstrom": {"mean": 2.097, "standard_error": 0.004, "cells": 6}, "formation_energy_ev_per_atom": {"mean": -1.757, "standard_error": 0.01, "cells": 6}, "reuss_lower_bound_on_youngs_modulus_gpa": 106.061, "neighbours": {"In": {"O": {"number": 5.778, "median_distance_angstrom": 2.163}}, "O": {"In": {"number": 1.078, "median_distance_angstrom": 2.163}, "Sn": {"number": 2.096, "median_distance_angstrom": 2.063}}, "Sn": {"O": {"number": 5.82, "median_distance_angstrom": 2.063}}}, "notes_on_the_results": {"remarks": ["1 of the 6 melts showed Bragg peaks at first, and ended amorphous only when cooled again, faster.", "HSE06's highest filled and lowest empty levels at Γ, which may be a defect's, lie 2.18, 2.09, 2.27, 2.19 eV apart in the cells. It puts the six levels on each side of the gap 1.10 eV further apart, on average, than r²SCAN does.", "No Tauc gap is given, since the fitted line ends below the cells' lowest transitions.", "The cells' own indices are 2.169, 2.164, 2.157, 2.131, and those cells' mean density is 6.686 g/cm³."]}, "run_times": ["r²SCAN response to a field in our DFT code, 4 runs (99 to 102 atoms): 31 to 45 s each on one H100."]}